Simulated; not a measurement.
{"property": "core-level binding energies and their shifts (XPS)", "surface": "bare Cu(100)", "species": "N (nitrogen atom), adsorbed whole. It is bonded to 5 Cu of the surface.", "structure_from": "r²SCAN+rVV10 in our DFT code relaxed it, after a search with a learned potential. It's the lowest structure found in which the adsorbate stays whole, and its reactions, which may lead lower, weren't searched for. In that functional it lies at -4.63 eV from the clean slab and the free adsorbate.", "series": ["Core levels after adsorption of single atoms on bare Cu(100), changing the element", "Core levels after adsorption of NHx on bare Cu(100), changing the number of H", "Core levels after adsorption of N on bare Cu, changing the face"], "slab": "The slab was cut from the bulk crystal, with 4 atomic layers. The lowest 2 are held at the bulk's places. Here its cell has 64 Cu and N in all, on 1.01 nm², which makes 0.99 of the added species per nm².", "definition": "A binding energy is the energy that takes one electron out of that atom's core shell, with the other electrons relaxed and the nuclei held, as in the main line of an X-ray photoelectron spectrum (XPS). It counts from the Fermi level. For a shift from a gas, the clean face's work function is added. A shift is this line less the other, so that a positive one is a higher binding energy. Its initial-state part is the change in the depth of the shell's Kohn–Sham level without a hole, and its final-state part is the rest, which is negative where the hole is better screened. Satellites, multiplets and vibrations are left out.", "method": "Plane-wave PAW DFT in VASP 6.6.1, in r²SCAN, RPBE and PBEsol, all on that one structure, with a cutoff of 450 eV, real-space projectors, Gaussian smearing of 0.15 eV, a shifted 4×4 mesh, and the Coulomb kernel cut off across the vacuum. The PAW files are Cu and N_GW. Each energy is the difference of two self-consistent total energies, with and without the hole (ΔSCF). The hole is spherical and has no spin, and the rest of the core is frozen. The runs have no spin. The electron goes to the Fermi level. Our own classical correction, for a charge and its mirror image with the calculated dipole, takes out the repulsion of the hole's periodic images. Charges are Bader's, from critic2, and count the hole's own. They're only a rough guide to a shift, since a hole makes its atom's basin swell, and the border between two atoms of one element moves easily. So a species' gain of Bader electrons overstates what the hole draws from the slab, most of all where its atom is bonded to the surface. A bond here is a distance within about 0.4 Å of the sum of two covalent radii.", "scale": "The calculation gives only differences, so each functional is made to match one measured line of each element, which no shift depends on: N 1s at 405.52 eV in NH3 gas (as given by Jana and Herbert, 2023); Cu 2p3/2 at 932.7 eV from the Fermi level in copper (as given by the X-Ray Data Booklet).", "known_errors": "Our lab check was on faces of metals, clean and with atoms or small molecules. r²SCAN missed 19 measured shifts of the substrate's own top atoms by 0.07 eV on average, or 20% of their mean size (RPBE by 0.06 eV and PBEsol by 0.06 eV), and by 0.1 at most, and had the right sign in 15 of the 15 of 0.2 eV or more. It missed 34 binding energies by 0.20 eV on average, or 0.05% (RPBE by 0.26 eV and PBEsol by 0.27 eV), and by 0.7 at most. In a change of those from one species or surface to another it missed by 0.29 eV, or 23% of the changes' mean size. That met our own marks. On the molecules by which we chose the PAW files, r²SCAN's shifts differed on average from those of all-electron PySCF, whose whole core relaxes, by 0.04 eV for N (1%; 8 molecules; 0.02 eV in the final-state part alone) and 0.09 eV for Cu (16%; 3 molecules; 0.10 eV in the final-state part alone). In tests on Al, Cu or Ru, a line moved by 0.02 eV on average and 0.07 at most with the holes twice as far apart, at the same coverage (6 holes, in PBEsol); by 0.01 eV on average and 0.02 at most with a finer k-mesh (6 holes, in PBEsol); by 0.04 eV on average and 0.14 at most with a cutoff of 600 eV and exact projectors (6 holes, in r²SCAN). At the top of a tall species the holes' distance moved one by 0.11 eV. No thicker slab of a metal was tested. No shift of a surface species from a free molecule was checked against measurements, and such a one also has the error of the face's vacuum level. The lines are for this coverage, and include the field of the species in the other cells. In three PBEsol tests outside metals, a quarter of the coverage moved a line by 0.14 to 0.37 eV, or 14 to 27% of the species' change to the vacuum level. A line also depends on its structure: bonds 0.02 Å shorter moved one molecule's Hf 4f by 0.22 eV.", "substrate": {"about": "Its own lines are of a hole in a supercell of 64 atoms of the bulk crystal, at the slab's calculated lattice. The scales' crystals have lattices of their own, so even a pure metal's line can differ a little from the one that sets its scale.", "binding_energy_eV": {"Cu 2p3/2": {"r²SCAN": 932.8, "RPBE": 932.81, "PBEsol": 932.81}}, "clean_face's_work_function_eV": {"r²SCAN": 4.59, "RPBE": 4.37, "PBEsol": 4.68}, "work_function_with_the_species_in_r²SCAN_eV": 4.62}, "lines": [{"line": "N 1s", "atom": "N1", "which_is": "N, bonded to 5 Cu of the surface", "atoms_like_it_with_itself": 1, "bond_lengths_ang": {"surface Cu": [1.89, 1.89, 1.89, 1.89, 2.19]}, "height_over_the_clean_face's_outermost_heavy_atom_ang": 0.4, "binding_energy_eV": {"r²SCAN": 396.31, "RPBE": 396.47, "PBEsol": 396.72}, "shifts": [{"from": "free NH3's N bonded to 3 H", "eV": {"r²SCAN": -4.62, "RPBE": -4.68, "PBEsol": -4.12}, "initial-state_part_in_r²SCAN_eV": 1.51, "final-state_part_in_r²SCAN_eV": -6.13}], "in_r²SCAN": {"bader_charge_without_and_with_the_hole_e": [-1.13, -1.14], "species'_gain_of_bader_electrons_with_the_hole": 1.01, "correction_for_the_hole's_images_already_included_eV": 0.0}}, {"line": "Cu 2p3/2", "atom": "Cu2", "which_is": "surface Cu bonded to 12 Cu, and to N of the species", "atoms_like_it_with_itself": 1, "bond_lengths_ang": {"Cu": "2.52 to 2.60", "species N": [2.19]}, "height_over_the_clean_face's_outermost_heavy_atom_ang": -1.7, "binding_energy_eV": {"r²SCAN": 932.69, "RPBE": 932.7, "PBEsol": 932.71}, "shifts": [{"from": "the substrate's own line", "eV": {"r²SCAN": -0.11, "RPBE": -0.11, "PBEsol": -0.1}, "initial-state_part_in_r²SCAN_eV": -0.13, "final-state_part_in_r²SCAN_eV": 0.02}], "in_r²SCAN": {"bader_charge_without_and_with_the_hole_e": [0.15, 0.67], "correction_for_the_hole's_images_already_included_eV": 0.0}}, {"line": "Cu 2p3/2", "atom": "Cu3", "which_is": "surface Cu bonded to 8 Cu, and to N of the species", "atoms_like_it_with_itself": 4, "bond_lengths_ang": {"Cu": "2.48 to 2.62", "species N": [1.89]}, "height_over_the_clean_face's_outermost_heavy_atom_ang": 0.1, "binding_energy_eV": {"r²SCAN": 932.57, "RPBE": 932.59, "PBEsol": 932.6}, "shifts": [{"from": "the substrate's own line", "eV": {"r²SCAN": -0.24, "RPBE": -0.22, "PBEsol": -0.21}, "initial-state_part_in_r²SCAN_eV": -0.11, "final-state_part_in_r²SCAN_eV": -0.13}], "in_r²SCAN": {"bader_charge_without_and_with_the_hole_e": [0.23, 0.67], "correction_for_the_hole's_images_already_included_eV": 0.0}}], "agreement_of_the_functionals": {"shifts_whose_sign_they_agree_on": 3, "shifts_whose_sign_they_disagree_on": 0, "their_mean_span": "0.20 eV, or 12% of the shifts' mean size"}, "clean_face's_top_atoms'_binding_energies_in_r²SCAN_eV": ["Cu bonded to 8 Cu, 0.0 Å deep: 932.43", "Cu bonded to 12 Cu, 1.7 Å deep: 932.76"], "structure": {"about": "In Å, with z along the outward normal. The atoms with lines are numbered, and the rest of the species and the slab's nearest atoms follow.", "cell_ang": [[10.07, 0.0, 0.0], [0.0, 10.07, 0.0], [0.0, 0.0, 16.0]], "atoms": ["N1 0.00 0.00 0.00", "Cu2 0.00 0.00 -2.19", "Cu3 1.31 1.31 -0.37", "Cu -1.31 1.31 -0.37", "Cu -1.31 -1.31 -0.37", "Cu 1.31 -1.31 -0.37", "Cu 2.51 2.52 -2.17", "Cu 1.27 3.79 -0.46", "Cu 3.79 1.27 -0.46", "Cu -2.52 0.00 -2.18", "Cu 0.00 2.52 -2.18", "Cu 0.00 -2.52 -2.18", "Cu 2.52 0.00 -2.18", "Cu -1.26 -1.26 -3.98", "Cu -1.26 1.26 -3.98", "Cu 1.26 -1.26 -3.98", "Cu 1.26 1.26 -3.98", "Cu 3.77 3.78 -0.45", "Cu -2.52 2.52 -2.17", "Cu -2.52 -2.52 -2.17", "Cu 2.51 -2.52 -2.17", "Cu 0.00 0.00 -5.76", "Cu -1.27 3.79 -0.46", "Cu 3.79 -1.27 -0.46"]}, "run_times": ["the ground state of a slab in VASP, in PBEsol and then RPBE and then r²SCAN (65 atoms): 1,360 s on 16 vCPUs (AMD EPYC).", "a core hole of a slab in VASP, in PBEsol and then RPBE and then r²SCAN, 3 runs (65 atoms): 871 to 1,621 s each on 16 vCPUs (AMD EPYC)."]}